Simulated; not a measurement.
{"series": "Guests at the coincidence interface of Cu(111) with two sheets of graphene", "what_changes": "the guest", "about": "These values are gathered from the members' own records, and the series may have further members that aren't given here. A pair of members is compared in the methods that have both. The methods disagree on it if two put it in opposite orders, each by more than any stated margin, and it's otherwise too close to tell if one is within that margin. Signs are counted likewise. A percentage is null where the mean size is within the margin. Agreement between methods doesn't show that they're right.", "quantities": [{"quantity": "segregation energy, in eV: the guest's lowest form at the interface less its lowest in the bulk, so negative where it's bound", "methods_and_checks": ["r²SCAN+rVV10 relaxations, from a learned potential's search, with the other methods as single points on those structures, scaled to their own lattices. They're at 0 K, with one guest in a small periodic cell. In our tests on 6 cases at interfaces, twice the area moved the lowest segregation energy by 0.04 eV on average (8% of the mean size, and at most 0.11 eV), and the change in the work of separation by 0.07 eV on average (8% of the mean size, and at most 0.18 eV). Harder searches on other potentials found a form over 0.05 eV lower, in the bulk or at the interface, in none of 20 random cases, and on the faces in 4 of 20. None of those tests had a compound wire or SiO2. Too few measurements could be compared to pass or fail our segregation energies at interfaces. Against the only one, a loosely measured enthalpy at Al's interface with Al₂O₃, r²SCAN bound the guest too weakly, by 57% of the measured size."], "members": [{"member": "H", "r²SCAN+rVV10": -0.68, "rev-vdW-DF2": -0.61, "RPBE+D4": -0.59}, {"member": "B", "note": "In RPBE+D4, at the interface, the program questioned a state or an energy (dispersion_reference_change).", "r²SCAN+rVV10": -0.53, "rev-vdW-DF2": -0.36, "RPBE+D4": -0.52}, {"member": "C", "r²SCAN+rVV10": -0.25, "rev-vdW-DF2": -0.19, "RPBE+D4": -0.31}, {"member": "N", "r²SCAN+rVV10": -0.54, "rev-vdW-DF2": -0.48, "RPBE+D4": -0.62}, {"member": "O", "r²SCAN+rVV10": -1.73, "rev-vdW-DF2": -1.58, "RPBE+D4": -1.94}, {"member": "F", "r²SCAN+rVV10": -2.08, "rev-vdW-DF2": -1.83, "RPBE+D4": -2.08}, {"member": "Mg", "note": "In RPBE+D4, at the interface, the program questioned a state or an energy (dispersion_reference_change).", "r²SCAN+rVV10": -0.54, "rev-vdW-DF2": -0.47, "RPBE+D4": -1.09}, {"member": "Al", "r²SCAN+rVV10": -0.08, "rev-vdW-DF2": -0.08, "RPBE+D4": -0.09}, {"member": "Si", "r²SCAN+rVV10": -0.4, "rev-vdW-DF2": -0.33, "RPBE+D4": -0.3}, {"member": "P", "r²SCAN+rVV10": -1.0, "rev-vdW-DF2": -0.82, "RPBE+D4": -0.88}, {"member": "S", "r²SCAN+rVV10": -1.52, "rev-vdW-DF2": -1.26, "RPBE+D4": -1.45}, {"member": "Cl", "r²SCAN+rVV10": -2.37, "rev-vdW-DF2": -2.07, "RPBE+D4": -2.36}, {"member": "Ti", "note": "In RPBE+D4, at the interface, the program questioned a state or an energy (dispersion_reference_change).", "r²SCAN+rVV10": -0.13, "rev-vdW-DF2": 0.04, "RPBE+D4": -0.19}, {"member": "Mn", "note": "In rev-vdW-DF2, at the interface, there's no value. Another form or spin state lies over 0.05 eV below r²SCAN+rVV10's lowest there, in that method.", "r²SCAN+rVV10": -0.08, "RPBE+D4": -0.13}, {"member": "Co", "r²SCAN+rVV10": 0.01, "rev-vdW-DF2": 0.05, "RPBE+D4": 0.03}, {"member": "Ni", "r²SCAN+rVV10": 0.02, "rev-vdW-DF2": 0.01, "RPBE+D4": 0.03}, {"member": "Zn", "r²SCAN+rVV10": -0.19, "rev-vdW-DF2": -0.19, "RPBE+D4": -0.29}, {"member": "Ge", "r²SCAN+rVV10": -0.74, "rev-vdW-DF2": -0.64, "RPBE+D4": -0.73}, {"member": "Zr", "r²SCAN+rVV10": -1.14, "rev-vdW-DF2": -0.85, "RPBE+D4": -1.13}, {"member": "Ru", "r²SCAN+rVV10": 0.15, "rev-vdW-DF2": 0.14, "RPBE+D4": 0.12}, {"member": "Pd", "r²SCAN+rVV10": -0.23, "rev-vdW-DF2": -0.13, "RPBE+D4": -0.38}, {"member": "Ag", "r²SCAN+rVV10": -0.55, "rev-vdW-DF2": -0.46, "RPBE+D4": -0.65}, {"member": "In", "r²SCAN+rVV10": -0.96, "rev-vdW-DF2": -0.89, "RPBE+D4": -1.13}, {"member": "Sn", "r²SCAN+rVV10": -1.19, "rev-vdW-DF2": -1.08, "RPBE+D4": -1.24}, {"member": "Hf", "r²SCAN+rVV10": -0.67, "rev-vdW-DF2": -0.46, "RPBE+D4": -0.8}, {"member": "Ta", "note": "In rev-vdW-DF2, at the interface, there's no value. Another form or spin state lies over 0.05 eV below r²SCAN+rVV10's lowest there, in that method.", "r²SCAN+rVV10": -0.01, "RPBE+D4": -0.19}, {"member": "W", "r²SCAN+rVV10": 0.02, "rev-vdW-DF2": 0.02, "RPBE+D4": -0.01}, {"member": "Pt", "r²SCAN+rVV10": -0.19, "rev-vdW-DF2": -0.1, "RPBE+D4": -0.27}, {"member": "Bi", "r²SCAN+rVV10": -2.2, "rev-vdW-DF2": -1.93, "RPBE+D4": -2.19}], "agreement": {"margin": 0.05, "all methods": {"on_each_member's_sign": {"agree": 24, "disagree": 0, "too_close_to_tell": 5}, "on_each_pair's_order": {"agree": 355, "disagree": 13, "too_close_to_tell": 38}}, "RPBE+D4 against r²SCAN+rVV10": {"on_each_member's_sign": {"agree": 25, "disagree": 0, "too_close_to_tell": 4}, "on_each_pair's_order": {"agree": 365, "disagree": 9, "too_close_to_tell": 32}, "mean_difference": -0.0545, "mean_absolute_difference_as_percent_of_the_mean_size": 12.4, "mean_absolute_difference_in_changes_between_members_as_percent_of_their_mean_size": 16.0}, "rev-vdW-DF2 against r²SCAN+rVV10": {"on_each_member's_sign": {"agree": 23, "disagree": 0, "too_close_to_tell": 4}, "on_each_pair's_order": {"agree": 321, "disagree": 0, "too_close_to_tell": 30}, "mean_difference": 0.117, "mean_absolute_difference_as_percent_of_the_mean_size": 15.9, "mean_absolute_difference_in_changes_between_members_as_percent_of_their_mean_size": 13.8}}}, {"quantity": "change in the ideal work of separation, in eV for each guest, when the interface is parted into two free faces, with the guest on the face of the wire", "methods_and_checks": ["r²SCAN+rVV10 relaxations, from a learned potential's search, with the other methods as single points on those structures, scaled to their own lattices. They're at 0 K, with one guest in a small periodic cell. In our tests on 6 cases at interfaces, twice the area moved the lowest segregation energy by 0.04 eV on average (8% of the mean size, and at most 0.11 eV), and the change in the work of separation by 0.07 eV on average (8% of the mean size, and at most 0.18 eV). Harder searches on other potentials found a form over 0.05 eV lower, in the bulk or at the interface, in none of 20 random cases, and on the faces in 4 of 20. None of those tests had a compound wire or SiO2. This sort missed its lab check, of the sign of a guest's effect on adhesion. With the guest in the lowest form that counted on either face, r²SCAN (in some cases r²SCAN+rVV10) had the right sign in 12 of 13 cases where it lowers a measured adhesion, and in 6 of 11 where it raises one (3 of 11 before we found values on oxides' faces unsound, and stopped counting them). With the guest kept on the wire's face those were 9 of 13 and 9 of 11. Most of the measurements are loose, and a bare face can be far more reactive than a real one."], "members": [{"member": "H", "r²SCAN+rVV10": -0.09, "rev-vdW-DF2": -0.06, "RPBE+D4": -0.13}, {"member": "C", "note": "In r²SCAN+rVV10, on the faces, the final single point has forces of up to 0.59 eV/Å, so the form may lie somewhat lower.", "r²SCAN+rVV10": -0.03, "rev-vdW-DF2": -0.02, "RPBE+D4": 0.02}, {"member": "N", "r²SCAN+rVV10": -0.15, "rev-vdW-DF2": -0.09, "RPBE+D4": -0.22}, {"member": "O", "r²SCAN+rVV10": -0.18, "rev-vdW-DF2": -0.14, "RPBE+D4": -0.31}, {"member": "F", "r²SCAN+rVV10": -0.41, "rev-vdW-DF2": -0.36, "RPBE+D4": -0.72}, {"member": "Mg", "note": "In RPBE+D4, at the interface, the program questioned a state or an energy (dispersion_reference_change).", "r²SCAN+rVV10": -0.15, "rev-vdW-DF2": -0.07, "RPBE+D4": -0.17}, {"member": "Al", "note": "In RPBE+D4, on the faces, the program questioned a state or an energy (dispersion_reference_change).", "r²SCAN+rVV10": -0.14, "rev-vdW-DF2": -0.05, "RPBE+D4": -0.13}, {"member": "Si", "r²SCAN+rVV10": -0.07, "rev-vdW-DF2": -0.02, "RPBE+D4": -0.09}, {"member": "P", "r²SCAN+rVV10": -0.03, "rev-vdW-DF2": 0.0, "RPBE+D4": -0.05}, {"member": "S", "r²SCAN+rVV10": -0.66, "rev-vdW-DF2": -0.57, "RPBE+D4": -0.47}, {"member": "Cl", "r²SCAN+rVV10": -1.48, "rev-vdW-DF2": -1.24, "RPBE+D4": -1.57}, {"member": "Ti", "note": "In RPBE+D4, at the interface, the program questioned a state or an energy (dispersion_reference_change). In RPBE+D4, on the faces, the program questioned a state or an energy (dispersion_reference_change).", "r²SCAN+rVV10": 0.11, "rev-vdW-DF2": -0.06, "RPBE+D4": 0.01}, {"member": "Mn", "note": "In rev-vdW-DF2, at the interface, there's no value. Another form or spin state lies over 0.05 eV below r²SCAN+rVV10's lowest there, in that method. In RPBE+D4, on the faces, the program questioned a state or an energy (dispersion_reference_change).", "r²SCAN+rVV10": -0.06, "RPBE+D4": -0.07}, {"member": "Co", "note": "In RPBE+D4, on the faces, the program questioned a state or an energy (dispersion_reference_change).", "r²SCAN+rVV10": 0.0, "rev-vdW-DF2": 0.01, "RPBE+D4": 0.01}, {"member": "Ni", "r²SCAN+rVV10": 0.01, "rev-vdW-DF2": 0.01, "RPBE+D4": 0.0}, {"member": "Zn", "r²SCAN+rVV10": -0.06, "rev-vdW-DF2": -0.04, "RPBE+D4": -0.1}, {"member": "Ge", "note": "In RPBE+D4, on the faces, the program questioned a state or an energy (dispersion_reference_change).", "r²SCAN+rVV10": -0.11, "rev-vdW-DF2": -0.06, "RPBE+D4": -0.11}, {"member": "Zr", "note": "In RPBE+D4, on the faces, the program questioned a state or an energy (dispersion_reference_change).", "r²SCAN+rVV10": 0.72, "rev-vdW-DF2": 0.74, "RPBE+D4": 0.21}, {"member": "Ru", "r²SCAN+rVV10": 0.02, "rev-vdW-DF2": 0.01, "RPBE+D4": 0.04}, {"member": "Pd", "r²SCAN+rVV10": 0.06, "rev-vdW-DF2": 0.04, "RPBE+D4": 0.07}, {"member": "Ag", "r²SCAN+rVV10": -0.02, "rev-vdW-DF2": -0.02, "RPBE+D4": 0.03}, {"member": "In", "note": "In RPBE+D4, on the faces, the program questioned a state or an energy (dispersion_reference_change).", "r²SCAN+rVV10": -0.29, "rev-vdW-DF2": -0.23, "RPBE+D4": -0.3}, {"member": "Sn", "note": "In RPBE+D4, on the faces, the program questioned a state or an energy (dispersion_reference_change).", "r²SCAN+rVV10": -0.34, "rev-vdW-DF2": -0.25, "RPBE+D4": -0.3}, {"member": "Hf", "r²SCAN+rVV10": 0.56, "rev-vdW-DF2": 0.53, "RPBE+D4": 0.1}, {"member": "Ta", "note": "In rev-vdW-DF2, at the interface, there's no value. Another form or spin state lies over 0.05 eV below r²SCAN+rVV10's lowest there, in that method.", "r²SCAN+rVV10": -0.01, "RPBE+D4": 0.08}, {"member": "W", "r²SCAN+rVV10": 0.0, "rev-vdW-DF2": 0.0, "RPBE+D4": 0.05}, {"member": "Pt", "r²SCAN+rVV10": 0.06, "rev-vdW-DF2": 0.04, "RPBE+D4": 0.09}, {"member": "Bi", "r²SCAN+rVV10": -0.61, "rev-vdW-DF2": -0.49, "RPBE+D4": -0.53}], "agreement": {"margin": 0.05, "all methods": {"on_each_member's_sign": {"agree": 14, "disagree": 1, "too_close_to_tell": 13}, "on_each_pair's_order": {"agree": 252, "disagree": 9, "too_close_to_tell": 117}}, "RPBE+D4 against r²SCAN+rVV10": {"on_each_member's_sign": {"agree": 19, "disagree": 0, "too_close_to_tell": 9}, "on_each_pair's_order": {"agree": 286, "disagree": 3, "too_close_to_tell": 89}, "mean_difference": -0.0432, "mean_absolute_difference_as_percent_of_the_mean_size": 38.4, "mean_absolute_difference_in_changes_between_members_as_percent_of_their_mean_size": 39.5}, "rev-vdW-DF2 against r²SCAN+rVV10": {"on_each_member's_sign": {"agree": 13, "disagree": 1, "too_close_to_tell": 12}, "on_each_pair's_order": {"agree": 228, "disagree": 5, "too_close_to_tell": 92}, "mean_difference": 0.0342, "mean_absolute_difference_as_percent_of_the_mean_size": 21.9, "mean_absolute_difference_in_changes_between_members_as_percent_of_their_mean_size": 18.6}}}, {"quantity": "change in the ideal work of separation, in eV for each guest, when the interface is parted into two free faces, with the guest on the face of the other material", "methods_and_checks": ["r²SCAN+rVV10 relaxations, from a learned potential's search, with the other methods as single points on those structures, scaled to their own lattices. They're at 0 K, with one guest in a small periodic cell. In our tests on 6 cases at interfaces, twice the area moved the lowest segregation energy by 0.04 eV on average (8% of the mean size, and at most 0.11 eV), and the change in the work of separation by 0.07 eV on average (8% of the mean size, and at most 0.18 eV). Harder searches on other potentials found a form over 0.05 eV lower, in the bulk or at the interface, in none of 20 random cases, and on the faces in 4 of 20. None of those tests had a compound wire or SiO2. This sort missed its lab check, of the sign of a guest's effect on adhesion. With the guest in the lowest form that counted on either face, r²SCAN (in some cases r²SCAN+rVV10) had the right sign in 12 of 13 cases where it lowers a measured adhesion, and in 6 of 11 where it raises one (3 of 11 before we found values on oxides' faces unsound, and stopped counting them). With the guest kept on the wire's face those were 9 of 13 and 9 of 11. Most of the measurements are loose, and a bare face can be far more reactive than a real one."], "members": [{"member": "H", "r²SCAN+rVV10": 1.77, "rev-vdW-DF2": 1.69, "RPBE+D4": 1.66}, {"member": "C", "note": "In r²SCAN+rVV10, on the faces, the final single point has forces of up to 0.59 eV/Å, so the form may lie somewhat lower.", "r²SCAN+rVV10": 4.3, "rev-vdW-DF2": 4.1, "RPBE+D4": 4.04}, {"member": "N", "r²SCAN+rVV10": 3.16, "rev-vdW-DF2": 3.04, "RPBE+D4": 2.95}, {"member": "O", "r²SCAN+rVV10": 2.88, "rev-vdW-DF2": 2.62, "RPBE+D4": 2.51}, {"member": "F", "r²SCAN+rVV10": 2.1, "rev-vdW-DF2": 1.86, "RPBE+D4": 1.48}, {"member": "Mg", "note": "In RPBE+D4, at the interface, the program questioned a state or an energy (dispersion_reference_change).", "r²SCAN+rVV10": 2.11, "rev-vdW-DF2": 1.82, "RPBE+D4": 1.52}, {"member": "Al", "note": "In RPBE+D4, on the faces, the program questioned a state or an energy (dispersion_reference_change).", "r²SCAN+rVV10": 3.67, "rev-vdW-DF2": 3.09, "RPBE+D4": 3.8}, {"member": "Si", "r²SCAN+rVV10": 5.07, "rev-vdW-DF2": 4.54, "RPBE+D4": 5.02}, {"member": "P", "r²SCAN+rVV10": 4.42, "rev-vdW-DF2": 4.24, "RPBE+D4": 4.93}, {"member": "S", "r²SCAN+rVV10": 3.55, "rev-vdW-DF2": 3.22, "RPBE+D4": 3.54}, {"member": "Cl", "r²SCAN+rVV10": 1.27, "rev-vdW-DF2": 1.22, "RPBE+D4": 0.97}, {"member": "Ti", "note": "In RPBE+D4, at the interface, the program questioned a state or an energy (dispersion_reference_change). In RPBE+D4, on the faces, the program questioned a state or an energy (dispersion_reference_change).", "r²SCAN+rVV10": 3.53, "rev-vdW-DF2": 3.61, "RPBE+D4": 3.64}, {"member": "Mn", "note": "In rev-vdW-DF2, at the interface, there's no value. Another form or spin state lies over 0.05 eV below r²SCAN+rVV10's lowest there, in that method. In RPBE+D4, on the faces, the program questioned a state or an energy (dispersion_reference_change).", "r²SCAN+rVV10": 3.18, "RPBE+D4": 3.11}, {"member": "Co", "note": "In RPBE+D4, on the faces, the program questioned a state or an energy (dispersion_reference_change).", "r²SCAN+rVV10": 3.6, "rev-vdW-DF2": 3.61, "RPBE+D4": 4.03}, {"member": "Ni", "r²SCAN+rVV10": 3.72, "rev-vdW-DF2": 3.34, "RPBE+D4": 4.05}, {"member": "Zn", "r²SCAN+rVV10": 2.01, "rev-vdW-DF2": 1.42, "RPBE+D4": 1.47}, {"member": "Ge", "note": "In RPBE+D4, on the faces, the program questioned a state or an energy (dispersion_reference_change).", "r²SCAN+rVV10": 4.31, "rev-vdW-DF2": 3.89, "RPBE+D4": 4.01}, {"member": "Zr", "note": "In RPBE+D4, on the faces, the program questioned a state or an energy (dispersion_reference_change).", "r²SCAN+rVV10": 4.92, "rev-vdW-DF2": 4.88, "RPBE+D4": 4.14}, {"member": "Ru", "r²SCAN+rVV10": 4.29, "rev-vdW-DF2": 4.29, "RPBE+D4": 4.36}, {"member": "Pd", "r²SCAN+rVV10": 3.53, "rev-vdW-DF2": 3.21, "RPBE+D4": 3.22}, {"member": "Ag", "r²SCAN+rVV10": 2.86, "rev-vdW-DF2": 2.6, "RPBE+D4": 2.52}, {"member": "In", "note": "In RPBE+D4, on the faces, the program questioned a state or an energy (dispersion_reference_change).", "r²SCAN+rVV10": 2.56, "rev-vdW-DF2": 2.09, "RPBE+D4": 2.27}, {"member": "Sn", "note": "In RPBE+D4, on the faces, the program questioned a state or an energy (dispersion_reference_change).", "r²SCAN+rVV10": 3.75, "rev-vdW-DF2": 3.47, "RPBE+D4": 3.41}, {"member": "Hf", "r²SCAN+rVV10": 5.57, "rev-vdW-DF2": 5.15, "RPBE+D4": 4.88}, {"member": "Ta", "note": "In rev-vdW-DF2, at the interface, there's no value. Another form or spin state lies over 0.05 eV below r²SCAN+rVV10's lowest there, in that method.", "r²SCAN+rVV10": 5.54, "RPBE+D4": 5.37}, {"member": "W", "r²SCAN+rVV10": 5.6, "rev-vdW-DF2": 6.03, "RPBE+D4": 5.74}, {"member": "Pt", "r²SCAN+rVV10": 5.17, "rev-vdW-DF2": 4.67, "RPBE+D4": 5.03}, {"member": "Bi", "r²SCAN+rVV10": 2.7, "rev-vdW-DF2": 2.88, "RPBE+D4": 3.0}], "agreement": {"margin": 0.05, "all methods": {"on_each_member's_sign": {"agree": 28, "disagree": 0}, "on_each_pair's_order": {"agree": 331, "disagree": 22, "too_close_to_tell": 25}}, "RPBE+D4 against r²SCAN+rVV10": {"on_each_member's_sign": {"agree": 28, "disagree": 0}, "on_each_pair's_order": {"agree": 340, "disagree": 14, "too_close_to_tell": 24}, "mean_difference": -0.16, "mean_absolute_difference_as_percent_of_the_mean_size": 8.4, "mean_absolute_difference_in_changes_between_members_as_percent_of_their_mean_size": 27.4}, "rev-vdW-DF2 against r²SCAN+rVV10": {"on_each_member's_sign": {"agree": 26, "disagree": 0}, "on_each_pair's_order": {"agree": 297, "disagree": 13, "too_close_to_tell": 15}, "mean_difference": -0.225, "mean_absolute_difference_as_percent_of_the_mean_size": 7.8, "mean_absolute_difference_in_changes_between_members_as_percent_of_their_mean_size": 20.2}}}]}